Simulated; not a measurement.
{"formula": "LaBi5O9", "space_group": "Cm", "property": "surface energy and band edges", "of": {"face": "(3 0 1)", "terminations": ["half a plane of O, with BiO at 0.28 Å, Bi at 1.67 Å, 2 O (out of LaO6) at 1.96 Å, 2 O at 2.17 Å, Bi at 2.29 Å, BiO at 2.44 Å, half a plane of Bi at 3.60 Å, Bi at 3.84 Å, LaO5 (out of LaO6) at 4.15 Å and 2 O at 4.33 Å beneath it as cut", "O (out of LaO6), with half a plane of Bi at 0.52 Å, LaO4 (out of LaO6) at 2.14 Å, 2 Bi at 2.70 Å, Bi at 4.01 Å, half a plane of O at 4.14 Å and LaO6 at 4.32 Å beneath it as cut"]}, "method": {"name": "r²SCAN on a slab", "program": "dft"}, "notes": ["The cut isn't flat, but goes round some atoms.", "The cut breaks 5.1 Bi–O (2.35 to 2.60 Å) and 1.7 La–O (2.49 Å) bonds per nm², for the two new faces together.", "The slab's two sides differ, so its energy and stress are their means, and any pair of numbers is in the order of the terminations.", "The slab is bare and stoichiometric. A learned potential (PET-OMat) chose its cut.", "The values leave out spin–orbit coupling.", "The remaining notes are on the crystal's structure and ground state.", "The gap in r²SCAN is typically 20 to 30% too narrow, by our tests."], "caution": "Some of these results are doubtful; see the notes after them.", "structure": {"cell": {"a": 18.819, "b": 3.968, "c": 6.908, "beta": 97.45}, "sites": [["La", "2a", 0, 0, 0], ["Bi", "2a", 0.1577, 0, 0.3979], ["Bi", "2a", 0.3307, 0, 0.0764], ["Bi", "2a", 0.4778, 0, 0.4919], ["Bi", "2a", 0.6626, 0, 0.8857], ["Bi", "2a", 0.8267, 0, 0.6267], ["O", "2a", 0.0484, 0, 0.3526], ["O", "2a", 0.1464, 0, 0.055], ["O", "2a", 0.2764, 0, 0.7711], ["O", "2a", 0.3619, 0, 0.4539], ["O", "2a", 0.4463, 0, 0.1402], ["O", "2a", 0.5516, 0, 0.8506], ["O", "2a", 0.6541, 0, 0.557], ["O", "2a", 0.8605, 0, 0.9573], ["O", "2a", 0.9445, 0, 0.6534]], "relaxed_in": "r²SCAN", "starting_structure": "a calculated one from the Materials Project", "slab": {"atoms": 120, "thickness_A": 17.3, "surface_cell": {"a": 3.97, "b": 29.75, "gamma": 90.0}}}, "values": {"mean_surface_energy_J_per_m2": null, "ionisation_energy_eV": null, "electron_affinity_eV": null}, "ground_state": {"method": "r²SCAN", "program": "dft", "energy_above_hull_meV_per_atom": 77, "magnetic_order": "none"}, "notes_on_the_results": {"notes": ["As cut, the slab has an electric field inside, from a polar cut or from charge that passes between its sides, and it wasn't relaxed. Another termination of this face needn't have one. Such a field tilts a slab's levels, and makes its energy depend on its thickness. So its figures are unreliable, and none is given as a value.", "The remaining notes are on the crystal's structure and ground state.", "The crystal's relaxation moved far from the starting structure."], "on_the_method": {"known_error": "None applies, since it gives no value."}}, "run_times": {"this_property": ["The learned potential PET-OMat, first guess at the structure, which DFT may not use (15 atoms): 9 s on 4 vCPUs (AMD EPYC).", "The learned potential PET-OMat, screening and relaxations of candidate slabs, 5 runs (at most 128 atoms): from 95 s (1 face) to 10 min (16 faces) on 16 vCPUs (AMD EPYC), summing to 21 min.", "r²SCAN single point, 12 runs: from 26 s (45 atoms, 12 k-points, cell with vacuum) to 7.9 min (120 atoms, 28 k-points, cell with vacuum) on 16 vCPUs (AMD EPYC), summing to 26 min.", "r²SCAN single point, 4 runs (15 atoms): from 18 s (72 k-points) to 37 s (84 k-points) on 4 vCPUs (AMD EPYC), summing to 1.8 min.", "r²SCAN single point with band energies, 2 runs (15 atoms, 36 k-points, bands at 1 k-point): 15 s each on 4 vCPUs (AMD EPYC).", "HSE06 single point with band energies (15 atoms, 36 k-points, bands at 1 k-point): 25 s on 16 vCPUs (AMD EPYC).", "Together these used 13 vCPU-hours.", "These runs were for 4 cuts of its faces together."]}}